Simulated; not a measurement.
{"formula": "MgZr4Rh5", "space_group": "P4/mmm", "property": "Bader charges", "method": {"name": "r²SCAN, with Bader's analysis of the density", "program": "our DFT code", "known_error": "In our tests on over 100 crystals, our DFT code's and VASP's mean charges of an element differed by 0.01 e in the median, and by about 0.3 e at most, in perchlorates, where our DFT code's match a calculation with all the electrons."}, "notes": ["Sites are numbered by element in the order of the structure's list, and are given only where an element's atoms differ by 0.05 e or more.", "A Bader charge is not an oxidation state: in a salt it's usually smaller, and in an alloy it also counts how the atoms share the space.", "Our own script averages the atoms' charges, and gives any maximum of the density on a bond between two like atoms of a non-metal or metalloid to those atoms.", "Electrons between the atoms, as in an electride, count as an atom's unless the density has a maximum there."], "structure": {"cell": {"a": 3.297, "c": 15.821}, "sites": [["Mg", "1a", 0, 0, 0], ["Zr", "2g", 0, 0, 0.1924], ["Zr", "2g", 0, 0, 0.3987], ["Rh", "1d", 0.5, 0.5, 0.5], ["Rh", "2h", 0.5, 0.5, 0.1001], ["Rh", "2h", 0.5, 0.5, 0.2961]], "relaxed_in": "r²SCAN", "starting_structure": "a calculated one from the Alexandria database"}, "values": {"mean_charges_e": {"Mg": 1.57, "Zr": 1.6, "Rh": -1.59}, "charges_of_unlike_sites_e": {"Zr1": 1.62, "Zr2": 1.57, "Rh1": -1.58, "Rh2": -1.67, "Rh3": -1.52}, "mean_basin_volumes_Å3": {"Mg": 5.7, "Zr": 13.3, "Rh": 22.6}}, "ground_state": {"method": "r²SCAN", "program": "our DFT code", "energy_above_hull_meV_per_atom": 61, "magnetic_order": "none"}, "run_times": {"this_property": ["Our DFT code, r²SCAN single point with Bader charges (10 atoms, 484 k-points): 31 s on 4 vCPUs (AMD EPYC)."]}}